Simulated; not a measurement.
{"formula": "Ge3N4", "space_group": "P6_3/m", "property": "point defect", "of": {"defect": "Si on N's site", "site": ["N", "6h", 0.3306, 0.3028, 0.25]}, "method": {"name": "HSE06 supercell at one k-point, with the atoms held where r²SCAN left them after a search in PBEsol, and corrected for its size", "program": "VASP 6.6.1, with our DFT code for the band gap and the permittivities, and pydefect 0.10.1 for the correction", "known_error": "Only two deep acceptors' levels were checked, which were 0.06 and 0.13 eV deeper than measured."}, "notes": ["Only the nearest neighbours are listed, so longer bonds may be left out.", "The remaining notes are on the crystal's structure and ground state.", "The gap in r²SCAN is typically 20 to 30% too narrow, by our tests."], "caution": "Some of these results are doubtful; see the notes after them.", "values": {"host_band_gap_eV": 3.7, "stable_charges": [2, 1, 0, -1], "transition_levels": [{"charges": "+2/+1", "above_valence_band_eV": 1.23, "below_conduction_band_eV": 2.47}, {"charges": "+1/0", "above_valence_band_eV": 2.98, "below_conduction_band_eV": 0.72}, {"charges": "0/-1", "above_valence_band_eV": 3.23, "below_conduction_band_eV": 0.47}]}, "structure": {"cell": {"a": 8.044, "c": 3.08}, "sites": [["Ge", "6h", 0.1714, 0.4063, 0.25], ["N", "2c", "1/3", "2/3", 0.25], ["N", "6h", 0.3306, 0.3028, 0.25]], "relaxed_in": "r²SCAN", "starting_structure": "a calculated one from the Materials Project"}, "ground_state": {"method": "r²SCAN", "program": "our DFT code", "energy_above_hull_meV_per_atom": 0, "magnetic_order": "none"}, "notes_on_the_results": {"notes": ["Charges from +3 to −1 were calculated, in a supercell of 84 atoms whose images lie 10.1 Å apart. There, at one mean-value k-point, away from Γ, VASP relaxed 17 defect structures with PBEsol, and then, with r²SCAN, the best at each charge that the defect held. A relaxation stops, often at its first step in the second functional, once it is predicted to gain under 4 meV more in the first or 8 meV in the second, and that gain is counted. One that runs out of steps may have up to 50 meV left. The size correction (after Kumagai and Oba) uses a static permittivity of 9.2 to 9.4 by axis. Of two sites it is on the one that is lowest at a charge of −1, by 0.39 eV in PBEsol. Its other charges were started only there, and on another site its levels may differ.", "VASP then ran HSE06 on four of the defect's structures and on the perfect cell, with the atoms held. Those are the states that were stable in r²SCAN or might become so, and the hybrid hasn't tested any other charge. The valence-band top is the perfect cell's highest level, moved by r²SCAN's step from its k-point to the true top, and the gap of 3.7 eV is HSE06's by our DFT code.", "As the Fermi level rises through the gap, the defect's charge goes from +2 to +1, then 0, then −1. (+2/+1) lies 1.23 eV above the valence-band top and 2.47 eV below the conduction-band bottom. (+1/0) lies 2.98 eV above the valence-band top and 0.72 eV below the conduction-band bottom. (0/−1) lies 3.23 eV above the valence-band top and 0.47 eV below the conduction-band bottom.", "Counting from the valence-band top, the study from r²SCAN's energies, in the same gap, has (+2/+1) at 1.26 eV; (+1/0) at 2.89 eV; (0/−1) at 3.23 eV.", "At a charge of −1, it has 3 N at 1.73 to 1.96 Å, where N had 3 Ge at 1.84 Å (of which 3 Ge are now 2.58 to 3.01 Å away), and lies 1.8 Å off the site, and one Ge atom has moved 1.9 Å away from the defect's site. At a charge of 0, with one unpaired electron and 53% of the atoms' spin on one Si and two Ge, it has 3 N at 1.72 to 1.91 Å, where N had 3 Ge at 1.84 Å (of which 3 Ge are now 2.54 to 3.02 Å away), and lies 1.8 Å off the site, and one Ge atom has moved 1.9 Å away from the defect's site. At a charge of +1, it has 3 N at 1.72 to 1.91 Å, where N had 3 Ge at 1.84 Å (of which 3 Ge are now 2.49 to 3.00 Å away), and lies 1.7 Å off the site, and one Ge atom has moved 1.8 Å away from the defect's site. At a charge of +2, with one unpaired electron and 50% of the atoms' spin on two Ge, it has 3 N at 1.69 to 1.83 Å, where N had 3 Ge at 1.84 Å (of which 3 Ge are now 2.65 to 3.04 Å away), and lies 1.8 Å off the site, and one Ge atom has moved 1.9 Å away from the defect's site.", "HSE06 often makes so wide a gap too narrow, by a few tenths of an eV or, in the widest, by over 2 eV, so levels may lie further from one edge or both than is given, and one just inside the true gap may be missed."]}, "run_times": {"this_property": ["Our DFT code, r²SCAN single point (14 atoms, 72 k-points): 7 s on 4 vCPUs (AMD EPYC).", "Our DFT code, HSE06 single point (14 atoms, 72 k-points): 19 s on 16 vCPUs (AMD EPYC).", "Our DFT code, r²SCAN single point with band energies (14 atoms, 160 k-points, bands at 4 k-points): 11 s on 4 vCPUs (AMD EPYC).", "Our DFT code, r²SCAN DFPT Γ-point phonons, permittivity and Born charges with their ground state (14 atoms, 144 k-points, further k-points of its own for the field's response): 40 s on 16 vCPUs (AMD EPYC).", "pydefect, finite-size charge corrections, 21 runs: 2 to 3 s each on 4 vCPUs (AMD EPYC), summing to 49 s.", "Its runs, timed or not, include those on the perfect crystal, and the semilocal search for the defect's structures."]}}